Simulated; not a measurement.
{"formula": "La3Au4Zn7", "space_group": "C2/m", "property": "electric field gradients and quadrupole couplings", "method": {"name": "r²SCAN", "program": "dft", "known_error": "These runs use's own PAW data, which differ from the ground state's."}, "notes": ["The gradients are for atoms at rest. Vzz is the tensor's principal value of largest size. A coupling is the size of eQVzz/h, for the isotope's tabulated quadrupole moment Q (Stone, IAEA, INDC(NDS)-0833, 2021). A site's number counts its element's sites in the structure's order.", "Spin–orbit coupling is left out, which can move the gradients at and beside Au. In our tests it moved some heavy elements' by next to nothing, and Bi's in Bi₂Se₃ by over half."], "caution": "Some of these results are doubtful; see the notes after them.", "structure": {"cell": {"a": 16.184, "b": 4.518, "c": 9.216, "beta": 123.6}, "sites": [["La", "2a", 0, 0, 0], ["La", "4i", 0.2973, 0, 0.2985], ["Au", "4i", 0.1265, 0, 0.8435], ["Au", "4i", 0.3462, 0, 0.7106], ["Zn", "2c", 0, 0, 0.5], ["Zn", "4i", 0.1344, 0, 0.4225], ["Zn", "4i", 0.3341, 0, 0.9857], ["Zn", "4i", 0.4993, 0, 0.3153]], "relaxed_in": "r²SCAN", "starting_structure": "a calculated one from the Alexandria database"}, "values": {"sites": {"La1": {"Vzz_1e21_V_per_m2": -3.29, "asymmetry": 0.02, "isotope": "139La", "quadrupole_coupling_size_MHz": 16.4, "highest_NQR_line_MHz": 3.51}, "La2": {"Vzz_1e21_V_per_m2": -4.47, "asymmetry": 0.88, "isotope": "139La", "quadrupole_coupling_size_MHz": 22.2, "highest_NQR_line_MHz": 4.37}, "Au1": {"Vzz_1e21_V_per_m2": 30.3, "asymmetry": 0.3, "Vzz_axis": "at 77° to its shortest bond (to Zn)", "isotope": "197Au", "quadrupole_coupling_size_MHz": 400, "highest_NQR_line_MHz": 203}, "Au2": {"Vzz_1e21_V_per_m2": -22.5, "asymmetry": 0.87, "Vzz_axis": "at 30° to its shortest bond (to Zn)", "isotope": "197Au", "quadrupole_coupling_size_MHz": 298, "highest_NQR_line_MHz": 166}, "Zn1": {"Vzz_1e21_V_per_m2": -4.13, "asymmetry": 0.09, "isotope": "67Zn", "quadrupole_coupling_size_MHz": 12.2, "highest_NQR_line_MHz": 3.65}, "Zn2": {"Vzz_1e21_V_per_m2": 5.14, "asymmetry": 0.33, "isotope": "67Zn", "quadrupole_coupling_size_MHz": 15.2, "highest_NQR_line_MHz": 4.45}, "Zn3": {"Vzz_1e21_V_per_m2": 5.38, "asymmetry": 0.55, "isotope": "67Zn", "quadrupole_coupling_size_MHz": 15.9, "highest_NQR_line_MHz": 4.52}, "Zn4": {"Vzz_1e21_V_per_m2": -3.11, "asymmetry": 0.85, "isotope": "67Zn", "quadrupole_coupling_size_MHz": 9.19, "highest_NQR_line_MHz": 2.49}}}, "ground_state": {"method": "r²SCAN", "program": "dft", "energy_above_hull_meV_per_atom": 4, "magnetic_order": "none"}, "notes_on_the_results": {"notes": ["By Löwdin's projections in the DFT code, Au1's d orbitals hold 9.68 electrons, and dxy + dx²−y² − (dxz + dyz)/2 − dz² is +0.02, with z along the axis of Vzz; Au2's d orbitals hold 9.66 electrons, and dxy + dx²−y² − (dxz + dyz)/2 − dz² is 0.00, with z along the axis of Vzz. These counts move charge from anions to cations, so they compare only between sites with like neighbours, and to about 0.03 electron. A positive imbalance makes Vzz more positive, but uneven p orbitals, which aren't counted, often outweigh it.", "The gradient at Au1 and Au2 is less sure than the known error says. Those of linear gold(I) were 11 to 38% too small, and those of square-planar gold(III) up to 1.9 mm/s off, most of all where the measured one is near zero.", "At La1, La2, Zn1, Zn2, Zn3 and Zn4, a coarser mesh of k-points may change the gradient by up to a quarter, or by 0.04 × 10²¹ V/m² where it is small.", "Where the asymmetry is near 1, Vzz's sign and axis say little."]}, "run_times": {"this_property": ["r²SCAN single point with electric field gradients (14 atoms, 675 k-points): 27 s on 16 vCPUs (Intel Xeon).", "r²SCAN single point with electric field gradients on a coarser k-mesh as a check (14 atoms, 324 k-points): 2.3 min on 4 vCPUs (Intel Xeon).", "r²SCAN single point (14 atoms, 324 k-points): 25 s on 16 vCPUs (AMD EPYC).", "Together these used 23 vCPU-minutes."]}}